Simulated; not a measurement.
{"series": "A metal's adatom takes a ligand from the terrace and desorbs (the metal and its face: Ta on Ta(110); the element that it takes: F; the atoms of that element that it already has: 2; the atoms of that element on the cell's terrace: 9)", "what_changes": "its other ligands, which are O atoms", "about": "These values are gathered from the members' own records, and the series may have further members that aren't given here. A pair of members is compared in the methods that have both. The methods disagree on it if two put it in opposite orders, each by more than any stated margin, and it's otherwise too close to tell if one is within that margin. Signs are counted likewise. A percentage is null where the mean size is within the margin. Agreement between methods doesn't show that they're right.", "quantities": [{"quantity": "the barrier to the ligand's uptake, from the lowest earlier minimum, in eV", "methods_and_checks": ["Plane-wave PAW DFT on slabs in the DFT code, with no zero-point terms. A learned potential proposed the structures, r²SCAN+rVV10 converged them, and any other method is a single point on those. This sort of step hasn't been checked against measurements. In a related check of 14 measured bonds of H, O, Cl and I atoms to metals, r²SCAN+rVV10 overbound by a mean 12% (28% in the four with a halogen), where RPBE erred by 5%. RPBE has no dispersion term, so can put a state that dispersion binds, as it does a large adsorbed molecule, far too high. The methods' agreement is therefore also counted without it. Each member's path starts from just one arrangement. So a difference of several tenths of an eV, or as much as a barrier itself, may only reflect the side from which the ligand comes, or a missed path."], "members": [{"member": "0", "note": "Its own record lists a doubt. Its path ends 0.24 eV above the lowest adsorbed product found.", "r²SCAN+rVV10": 1.08, "rev-vdW-DF2": 0.94, "RPBE": 0.87}, {"member": "1", "note": "Its own record lists a doubt. It counts from a form of the surface 0.43 eV below the prepared one.", "r²SCAN+rVV10": 0.78, "rev-vdW-DF2": 0.64, "RPBE": 0.61}], "agreement": {"margin": 0.03, "all methods but RPBE": {"on_each_member's_sign": {"agree": 2, "disagree": 0}, "on_each_pair's_order": {"agree": 1, "disagree": 0}}, "all methods": {"on_each_member's_sign": {"agree": 2, "disagree": 0}, "on_each_pair's_order": {"agree": 1, "disagree": 0}}, "rev-vdW-DF2 against r²SCAN+rVV10": {"on_each_member's_sign": {"agree": 2, "disagree": 0}, "on_each_pair's_order": {"agree": 1, "disagree": 0}, "mean_difference": -0.14, "mean_absolute_difference_as_percent_of_the_mean_size": 15.1, "mean_absolute_difference_in_changes_between_members_as_percent_of_their_mean_size": 0.0}, "RPBE against r²SCAN+rVV10": {"on_each_member's_sign": {"agree": 2, "disagree": 0}, "on_each_pair's_order": {"agree": 1, "disagree": 0}, "mean_difference": -0.19, "mean_absolute_difference_as_percent_of_the_mean_size": 20.4, "mean_absolute_difference_in_changes_between_members_as_percent_of_their_mean_size": 13.3}}}, {"quantity": "the reaction energy of the ligand's uptake, to the lowest adsorbed product found, in eV", "methods_and_checks": ["Plane-wave PAW DFT on slabs in the DFT code, with no zero-point terms. A learned potential proposed the structures, r²SCAN+rVV10 converged them, and any other method is a single point on those. This sort of step hasn't been checked against measurements. In a related check of 14 measured bonds of H, O, Cl and I atoms to metals, r²SCAN+rVV10 overbound by a mean 12% (28% in the four with a halogen), where RPBE erred by 5%. RPBE has no dispersion term, so can put a state that dispersion binds, as it does a large adsorbed molecule, far too high. The methods' agreement is therefore also counted without it."], "members": [{"member": "0", "note": "Its own record lists a doubt.", "r²SCAN+rVV10": 0.58, "rev-vdW-DF2": 0.45, "RPBE": 0.13}, {"member": "1", "note": "Its own record lists a doubt. It counts from a form of the surface 0.43 eV below the prepared one.", "r²SCAN+rVV10": 0.17, "rev-vdW-DF2": 0.08, "RPBE": 0.12}], "agreement": {"margin": 0.03, "all methods but RPBE": {"on_each_member's_sign": {"agree": 2, "disagree": 0}, "on_each_pair's_order": {"agree": 1, "disagree": 0}}, "all methods": {"on_each_member's_sign": {"agree": 2, "disagree": 0}, "on_each_pair's_order": {"agree": 0, "disagree": 0, "too_close_to_tell": 1}}, "rev-vdW-DF2 against r²SCAN+rVV10": {"on_each_member's_sign": {"agree": 2, "disagree": 0}, "on_each_pair's_order": {"agree": 1, "disagree": 0}, "mean_difference": -0.11, "mean_absolute_difference_as_percent_of_the_mean_size": 29.3, "mean_absolute_difference_in_changes_between_members_as_percent_of_their_mean_size": 9.8}, "RPBE against r²SCAN+rVV10": {"on_each_member's_sign": {"agree": 2, "disagree": 0}, "on_each_pair's_order": {"agree": 0, "disagree": 0, "too_close_to_tell": 1}, "mean_difference": -0.25, "mean_absolute_difference_as_percent_of_the_mean_size": 66.7, "mean_absolute_difference_in_changes_between_members_as_percent_of_their_mean_size": 97.6}}}, {"quantity": "the desorption energy of the lowest adsorbed product found, in eV", "methods_and_checks": ["Plane-wave PAW DFT on slabs in the DFT code, with no zero-point terms. A learned potential proposed the structures, r²SCAN+rVV10 converged them, and any other method is a single point on those. This sort of step hasn't been checked against measurements. In a related check of 14 measured bonds of H, O, Cl and I atoms to metals, r²SCAN+rVV10 overbound by a mean 12% (28% in the four with a halogen), where RPBE erred by 5%. RPBE has no dispersion term, so can put a state that dispersion binds, as it does a large adsorbed molecule, far too high. The methods' agreement is therefore also counted without it."], "members": [{"member": "0", "note": "Its own record lists a doubt.", "r²SCAN+rVV10": 3.62, "rev-vdW-DF2": 3.09, "RPBE": 2.13}, {"member": "1", "note": "Its own record lists a doubt.", "r²SCAN+rVV10": 3.61, "rev-vdW-DF2": 2.97, "RPBE": 1.64}], "agreement": {"margin": 0.03, "all methods but RPBE": {"on_each_member's_sign": {"agree": 2, "disagree": 0}, "on_each_pair's_order": {"agree": 0, "disagree": 0, "too_close_to_tell": 1}}, "all methods": {"on_each_member's_sign": {"agree": 2, "disagree": 0}, "on_each_pair's_order": {"agree": 0, "disagree": 0, "too_close_to_tell": 1}}, "rev-vdW-DF2 against r²SCAN+rVV10": {"on_each_member's_sign": {"agree": 2, "disagree": 0}, "on_each_pair's_order": {"agree": 0, "disagree": 0, "too_close_to_tell": 1}, "mean_difference": -0.585, "mean_absolute_difference_as_percent_of_the_mean_size": 16.2, "mean_absolute_difference_in_changes_between_members_as_percent_of_their_mean_size": null}, "RPBE against r²SCAN+rVV10": {"on_each_member's_sign": {"agree": 2, "disagree": 0}, "on_each_pair's_order": {"agree": 0, "disagree": 0, "too_close_to_tell": 1}, "mean_difference": -1.73, "mean_absolute_difference_as_percent_of_the_mean_size": 47.9, "mean_absolute_difference_in_changes_between_members_as_percent_of_their_mean_size": null}}}, {"quantity": "the reaction energy, to the product in the gas, in eV", "methods_and_checks": ["Plane-wave PAW DFT on slabs in the DFT code, with no zero-point terms. A learned potential proposed the structures, r²SCAN+rVV10 converged them, and any other method is a single point on those. This sort of step hasn't been checked against measurements. In a related check of 14 measured bonds of H, O, Cl and I atoms to metals, r²SCAN+rVV10 overbound by a mean 12% (28% in the four with a halogen), where RPBE erred by 5%. RPBE has no dispersion term, so can put a state that dispersion binds, as it does a large adsorbed molecule, far too high. The methods' agreement is therefore also counted without it."], "members": [{"member": "0", "note": "Its own record lists a doubt.", "r²SCAN+rVV10": 4.19, "rev-vdW-DF2": 3.54, "RPBE": 2.26}, {"member": "1", "note": "Its own record lists a doubt. It counts from a form of the surface 0.43 eV below the prepared one.", "r²SCAN+rVV10": 3.79, "rev-vdW-DF2": 3.04, "RPBE": 1.75}], "agreement": {"margin": 0.03, "all methods but RPBE": {"on_each_member's_sign": {"agree": 2, "disagree": 0}, "on_each_pair's_order": {"agree": 1, "disagree": 0}}, "all methods": {"on_each_member's_sign": {"agree": 2, "disagree": 0}, "on_each_pair's_order": {"agree": 1, "disagree": 0}}, "rev-vdW-DF2 against r²SCAN+rVV10": {"on_each_member's_sign": {"agree": 2, "disagree": 0}, "on_each_pair's_order": {"agree": 1, "disagree": 0}, "mean_difference": -0.7, "mean_absolute_difference_as_percent_of_the_mean_size": 17.5, "mean_absolute_difference_in_changes_between_members_as_percent_of_their_mean_size": 25.0}, "RPBE against r²SCAN+rVV10": {"on_each_member's_sign": {"agree": 2, "disagree": 0}, "on_each_pair's_order": {"agree": 1, "disagree": 0}, "mean_difference": -1.99, "mean_absolute_difference_as_percent_of_the_mean_size": 49.7, "mean_absolute_difference_in_changes_between_members_as_percent_of_their_mean_size": 27.5}}}]}